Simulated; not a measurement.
{"formula": "AlSCl", "space_group": "Pca2_1", "property": "spin–orbit splittings at the band edges", "method": {"name": "r²SCAN with spin–orbit coupling", "program": "dft", "known_error": "In our tests on 11 semiconductors with no atom heavier than tellurium, r²SCAN's split-off energies were typically 5% under the measured ones (in Carrier and Wei, arXiv:cond-mat/0403409), while its gaps are usually too narrow, and its spin splittings have had only one test against measurement (Sakano et al., arXiv:1205.3005)."}, "notes": ["The bands, and so the gap, were made self-consistent with spin–orbit coupling, with no atom moved.", "Coordinates of k are in the reciprocal axes of the conventional cell.", "The remaining notes are on the crystal's structure and ground state.", "The gap in r²SCAN+rVV10 is typically 20 to 30% too narrow, by our tests."], "caution": "The crystal's structure or ground state is in some doubt; see the notes after the results.", "structure": {"cell": {"a": 6.345, "b": 7.492, "c": 5.981}, "sites": [["Al", "4a", 0.0763, 0.133, 0], ["S", "4a", 0.0816, 0.1247, 0.3828], ["Cl", "4a", 0.068, 0.6336, 0.3875]], "relaxed_in": "r²SCAN+rVV10", "starting_structure": "a calculated one, made by putting other elements into a structure from the Materials Project or the Crystallography Open Database and relaxing it with the learned potential PET-OMat"}, "values": {"r²SCAN_gap_without_the_coupling_eV": 4.96, "r²SCAN_gap_with_the_coupling_eV": 4.94, "valence_top_at": "near k = (0.26, 0.5, 0.03)", "conduction_bottom_at": "near k = (0.01, 0, 0.4)", "valence_spin_splitting_meV": 45, "conduction_spin_splitting_meV": 0}, "ground_state": {"method": "r²SCAN+rVV10", "program": "dft", "energy_above_hull_meV_per_atom": 12, "magnetic_order": "none"}, "notes_on_the_results": {"notes": ["Without the coupling, neither edge is a threefold level that lies clear of the other bands, so no split-off energy is given.", "Spins at the valence edge: the band's two branches lie 45 meV apart, with their spins along [0 1 0]. The edge is a valley away from the k-points at which time reversal makes them meet, so it has no linear coefficient. Of such points the band comes nearest to the edge at the zone-boundary point k = (0.5, 0, 0), 57 meV lower, near which its branches part by 2αk, with α of 0.07 eV Å along [1 0 0], under 0.05 along [0 0 1], and next to nothing at right angles to both.", "Spins at the conduction edge: the band's two branches lie within 1 meV of each other. The edge lies 0.102 Å⁻¹ from the zone-boundary point k = (0, 0, 0.5), where time reversal makes them meet, and 65 meV lower than the band there. That is more than the splitting, so the edge has been moved by something else, and no linear coefficient describes it.", "The remaining notes are on the crystal's structure and ground state.", "The crystal's relaxation moved far from the starting structure."]}, "run_times": {"this_property": ["r²SCAN single point, 2 runs (12 atoms): 10 s (36 k-points) and 22 s (150 k-points) on 4 vCPUs (Intel Xeon).", "r²SCAN single point with band energies (12 atoms, 36 k-points, bands at 73 k-points): 5 s on 16 vCPUs (AMD EPYC).", "r²SCAN single point with band energies (12 atoms, 36 k-points, bands at 39 k-points): 20 s on 4 vCPUs (Intel Xeon).", "r²SCAN+SOC single point with band energies (12 atoms, 36 k-points, with a search for the band edges over many further k-points): 54 s on 16 vCPUs (Intel Xeon).", "Together these used 19 vCPU-minutes."]}}